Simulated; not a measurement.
{"formula": "Ta2Te3Se", "space_group": "P-6m2", "property": "Bader charges", "method": {"name": "r²SCAN+rVV10, with Bader's analysis of the density", "program": "our DFT code", "known_error": "In our tests on over 100 crystals, our DFT code's and VASP's mean charges of an element differed by 0.01 e in the median, and by about 0.3 e at most, in perchlorates, where our DFT code's match a calculation with all the electrons."}, "notes": ["Sites are numbered by element in the order of the structure's list, and are given only where an element's atoms differ by 0.05 e or more.", "A Bader charge is not an oxidation state: in a salt it's usually smaller, and in an alloy it also counts how the atoms share the space.", "Our own script averages the atoms' charges, and gives any maximum of the density on a bond between two like atoms of a non-metal or metalloid to those atoms.", "Electrons between the atoms, as in an electride, count as an atom's unless the density has a maximum there.", "The values leave out spin–orbit coupling.", "The remaining notes are on the crystal's structure and ground state.", "The magnetic orders were compared without spin–orbit coupling, which is strong on Ta, and can change which is lowest.", "r²SCAN+rVV10 can give a metal moments that are too large, or that the real one lacks, and can choose the wrong order."], "caution": "The crystal's structure or ground state is in some doubt; see the notes after the results.", "values": {"mean_charges_e": {"Ta": 1.38, "Te": -0.63, "Se": -0.87}, "charges_of_unlike_sites_e": {"Ta1": 1.68, "Ta2": 1.27, "Ta3": 1.28}, "mean_basin_volumes_Å3": {"Ta": 15.6, "Te": 32.5, "Se": 28.7}}, "structure": {"cell": {"a": 3.621, "c": 27.703}, "sites": [["Ta", "1a", 0, 0, 0], ["Ta", "1b", 0, 0, 0.5], ["Ta", "2h", "1/3", "2/3", 0.2435], ["Te", "2g", 0, 0, 0.177], ["Te", "2g", 0, 0, 0.3101], ["Te", "2h", "1/3", "2/3", 0.4335], ["Se", "2h", "1/3", "2/3", 0.0583]], "relaxed_in": "r²SCAN+rVV10", "starting_structure": "a calculated one from the Alexandria database"}, "ground_state": {"method": "r²SCAN+rVV10", "program": "our DFT code", "energy_above_hull_meV_per_atom": 38, "magnetic_order": "ferromagnetic", "kind_of_order_is_decided_in_this_method": false}, "notes_on_the_results": {"notes": ["The remaining notes are on the crystal's structure and ground state.", "The crystal's relaxation began in space group P3m1 with 12 atoms in the primitive cell, and ended within 0.03 Å of the higher symmetry of space group P-6m2.", "The magnetic order is undecided, since the lowest states are too close to rank with confidence.", "The Ta ions lie on a symmetry axis and, by a rough count from the net moment, may have their d level partly filled, and no run started from a Jahn–Teller distortion that alternates from ion to ion. So r²SCAN+rVV10 could have missed a gap that needs such a distortion, or an order of the orbitals or charges.", "Spin–orbit coupling takes the ground state's density of states at the Fermi level from 0.43 to 0.63 per eV per atom. So large a change may come from a sharp peak, and is then unreliable."]}, "run_times": {"this_property": ["Our DFT code, r²SCAN+rVV10 single point with Bader charges (12 atoms, 392 k-points, spin-polarised): 49 s on 16 vCPUs (AMD EPYC)."]}}